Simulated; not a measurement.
{"formula": "V4Mo2Al3C3", "space_group": "C2/c", "property": "relaxed structure and formation energy", "method": {"name": "r²SCAN", "program": "dft", "known_error": "On alloys and other crystals with few anions or none in our tests, it missed measured formation enthalpies by 0.05 eV per atom and volumes by 1.5% on average. Its competing phases and elements may have used any of our builds. Put on one zero, their energies agreed within 0.13 meV per atom in nine of ten, but about one magnetic run in fifty ended in another state."}, "notes": ["A learned potential took the relaxation's first steps, and DFT finished it. No distortion of lower symmetry was looked for, except any that an order of spins or orbitals brings, so the crystal may be unstable against one.", "The hull is built from a list of measured and predicted phases of these elements, in the same method. Most of those were relaxed by a learned potential and then loosely by DFT, which in a few left the potential's cell as it was.", "In our tests the cohesive energies of 22 transition metals missed by 0.4 eV per atom on average, and a compound carries its elements' errors in proportion.", "The states at the Fermi level are averaged over about 0.1 eV.", "A label such as V1 counts that element's sites, in the structure's order.", "The formation energy is relative to bcc V, bcc Mo, fcc Al and graphite.", "Our list of phases has no other structure of this formula, so none was compared."], "structure": {"cell": {"a": 8.804, "b": 5.085, "c": 13.505, "beta": 102.53}, "sites": [["V", "8f", 0.1116, 0.085, 0.0848], ["V", "8f", 0.2226, 0.0825, 0.4152], ["Mo", "8f", 0.0525, 0.4177, 0.9101], ["Al", "4e", 0, 0.9282, 0.25], ["Al", "8f", 0.1727, 0.4104, 0.2503], ["C", "4c", 0.25, 0.25, 0], ["C", "8f", 0.086, 0.2421, 0.5]], "relaxed_in": "r²SCAN", "before_relaxation": {"source": "a calculated one from the Open Quantum Materials Database", "space_group": "C2/c", "cell": {"a": 8.86, "b": 5.116, "c": 13.511, "beta": 102.61}, "sites": [["V", "8f", 0.1117, 0.085, 0.0847], ["V", "8f", 0.2226, 0.0824, 0.4153], ["Mo", "8f", 0.0525, 0.4176, 0.9102], ["Al", "4e", 0, 0.9285, 0.25], ["Al", "8f", 0.173, 0.4099, 0.2503], ["C", "4c", 0.25, 0.25, 0], ["C", "8f", 0.0859, 0.2424, 0.5]]}}, "values": {"formation_energy_eV_per_atom": -0.461, "energy_above_hull_meV_per_atom": 68, "cohesive_energy_eV_per_atom": 5.76, "band_gap_eV": 0.0, "states_at_fermi_level_per_eV_per_atom": 0.46, "unenhanced_sommerfeld_coefficient_mJ_per_K2_per_mol_of_atoms": 1.08, "density_g_per_cm3": 5.77, "volume_Å3_per_atom": 12.3, "magnetic_order": "none", "dimensions_of_bonding": 3, "is_polar": false, "nearest_neighbours_Å": {"V–C": 2.0, "Mo–C": 2.08, "V–Al": 2.74}, "neighbours": {"V1 and V2": "3 C at 2.00 to 2.03 Å, 3 Al at 2.74 Å, 5 V at 2.81 to 2.94 Å and 4 Mo at 2.86 to 2.94 Å", "Mo": "3 C (1 at 2.08 and 2 at 2.10 Å), 3 Al (1 at 2.74 and 2 at 2.75 Å), 8 V (2 at 2.86, 2 at 2.92 and 4 at 2.94 Å) and 1 Mo at 2.90 Å", "Al1 and Al2": "4 V at 2.74 Å, 2 Mo at 2.74 to 2.75 Å and 6 Al at 2.88 to 3.04 Å [anticuboctahedron]", "C1 and C2": "4 V at 2.00 to 2.03 Å and 2 Mo at 2.08 to 2.10 Å [CV₄Mo₂ octahedron, angles 88 to 94°]"}, "lowest_mixture_of_other_formulas": [{"formula": "V12Al3C8", "space_group": "P6_3/mcm", "share_of_atoms": 0.319, "formation_energy_eV_per_atom": -0.636, "structure_is_from": "the Materials Project"}, {"formula": "V6C5", "space_group": "P3_112", "share_of_atoms": 0.306, "formation_energy_eV_per_atom": -0.662, "structure_is_from": "the Materials Project"}, {"formula": "Mo3Al8", "space_group": "C2/m", "share_of_atoms": 0.24, "formation_energy_eV_per_atom": -0.372, "structure_is_from": "the Materials Project"}, {"formula": "Mo3Al", "space_group": "Pm-3n", "share_of_atoms": 0.135, "formation_energy_eV_per_atom": -0.257, "structure_is_from": "the Materials Project"}], "energy_above_that_mixture_meV_per_atom": 68}, "notes_on_the_results": {"notes": ["Through its 3 C, each V shares edges with 2 V and 1 Mo, and corners with 5 V (V–C–V 92 to 180°) and 4 Mo. Through its 3 C, Mo shares edges with 2 V and 1 Mo, and corners with 8 V and 1 Mo (Mo–C–Mo 180°). That count leaves out Al.", "No lower state came from starting with parallel or opposed spins."]}, "run_times": {"relaxation_and_ground_state": ["The learned potential PET-OMat, first guess at the structure, which DFT may not use (24 atoms): 10 s on 4 vCPUs (AMD EPYC).", "r²SCAN single point (24 atoms, 36 k-points, spin-polarised): 24 s on 4 vCPUs (AMD EPYC).", "r²SCAN single point, 12 runs: from 9 s (24 atoms, 120 k-points, light settings) to 34 s (48 atoms, 60 k-points, spin-polarised, light settings) on 16 vCPUs, summing to 4.4 min.", "r²SCAN relaxation (24 atoms, 144 k-points, 5 steps): 14 s on 16 vCPUs (AMD EPYC).", "r²SCAN single point with band energies (24 atoms, 192 k-points, bands at 219 k-points): 15 s on 16 vCPUs (AMD EPYC).", "Together these used 80 vCPU-minutes."]}}